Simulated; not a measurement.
{"property": "charge levels of a point defect", "host": "zinc-blende ZnTe", "formula": "ZnTe", "space_group": "F-43m", "defect": "a vacancy of Zn", "symbol": "v_Zn", "method": "The defects' values and the gaps are calculated by DFT, and not measured. The main ones are the hybrid HSE06's, with r²SCAN's beside them where those were obtained. The program is the DFT code (and for some runs version 0.2.0), a plane-wave PAW code, at 420 eV, with one mean-value k-point in each supercell. In every functional the cell is held at r²SCAN's lattice, and the host's sites and the distances between them are r²SCAN's. At each charge r²SCAN relaxed many starts in the small cell (sites, bonds made or broken, spins and random moves), and the best of those in the main cell. HSE06 then relaxed the best few at the charges that might be stable, with further starts where a carrier might settle on one atom. Charged cells have Kumagai and Oba's correction (Phys. Rev. B 89, 195205), by our own code, with the static permittivity. Band edges are the perfect crystal's in the same functional, a hybrid's from a coarse mesh plus r²SCAN's change to a fine one, and they aren't shifted to the measured gap. As a check of the size, r²SCAN's lowest structures were relaxed again in the large cell. There is no spin–orbit coupling, dispersion term or vibrational energy. Each run's spin is collinear and fixed. Open shells with no net spin were tried only on dangling bonds in a covalent crystal, or where some moments had turned over by themselves. Holes on separate anions were mostly tried only with parallel spins, so their net spin is undecided.", "known_error": "Against 60 measured levels of pairs, most of them in Si and none a deep one in an oxide, this method's HSE06 missed by 0.09 eV on average and by at most 0.42, so close levels or spins may be in the wrong order, and 14 of the 60 came out metastable or at or beyond a band's edge. Against 18 measured binding energies HSE06 missed by 0.21 eV on average and by at most 0.74, nearly always binding too strongly. Other functionals' values weren't checked against measurements. Levels in wide-gap oxides and nitrides are probably less sure, since they move with the share of exact exchange. The large cell moved about 95% of r²SCAN's levels and bindings by 0.09 eV or less, though it tends to move a layered host's further. Searching 61 defects again, with three times the random moves, found a lower state in HSE06 for 5 of them, by 0.2 to 0.5 eV, and at 7 of 183 stable charges.", "definitions": "Each charge has the lowest sites, shape and spin that were found for it, so a level may join states on unlike sites. Levels are thermodynamic. Stable charges, structures and unlabelled values are HSE06's. A level at or just beyond an edge is of a localised state, and may lie inside the real gap, above all where HSE06's is too narrow. Another functional's values are for the same charges, from its own valence band, and may lie outside its own gap. They're left out where no such state was obtained in it, or its lowest isn't counted. A state isn't counted if a carrier has over 30% of its weight spread on the far half of the atoms, so shallow, hydrogen-like levels are missing, and such a donor or acceptor shows as charged across the gap. Nor is one in which the host breaks down at an extreme charge, by joining its anions with more holes than the parts bring or by further atoms leaving their sites, though most that have a milder charge's shape do count, as do most pairs with v_O at +2. Such states weren't searched in full. A state's energy is its cell's less the perfect cell's, with its electrons exchanged at the valence band's top and no reservoir for its atoms. Its nearest atoms are in Å from its middle. An atom's moment is the spin in its share of the cell, which can be a neighbour's dangling bond's. A small v is a vacancy.", "notes_with_values_in_HSE06_unless_they_name_another_method": ["Some of these results are doubtful; see the notes after them."], "band_gap_eV": {"HSE06": 2.24, "r2SCAN": 1.79}, "stable_charges_in_HSE06": [0, -1, -2], "charge_transition_levels": [{"transition": "(0/-1)", "above_valence_band_eV": {"HSE06": 0.29, "r2SCAN": 0.15, "r2SCAN_in_the_large_cell": 0.13}, "below_conduction_band_in_HSE06_eV": 1.95}, {"transition": "(-1/-2)", "above_valence_band_eV": {"HSE06": 0.46, "r2SCAN": 0.34, "r2SCAN_in_the_large_cell": 0.33}, "below_conduction_band_in_HSE06_eV": 1.78}], "states": [{"method": "HSE06", "charge": 1, "stable_for_fermi_levels_eV": null, "net_spin_μB": 1, "structure": "A 4-fold site of Zn is empty. Of the host's other atoms, these have drawn together: Te–Te from 4.32 to 2.80 Å. Of the host's other atoms, these have drawn apart: Zn–Te from 2.65 to 3.83 Å and Zn–Te from 2.65 to 3.85 Å. Its largest moments, in μB, are 0.22 on Te and 0.20 on Te.", "energy_eV": {"HSE06": 3322.138}, "of_which_Kumagai_Oba_correction_eV": 0.038}, {"method": "HSE06", "charge": 0, "stable_for_fermi_levels_eV": [0.0, 0.29], "net_spin_μB": 0, "structure": "A 4-fold site of Zn is empty. Of the host's other atoms, these have drawn together: Te–Te from 4.32 to 2.80 Å. Of the host's other atoms, these have drawn apart: Zn–Te from 2.65 to 3.82 Å and Zn–Te from 2.65 to 3.83 Å.", "energy_eV": {"HSE06": 3322.104}, "of_which_Kumagai_Oba_correction_eV": 0, "nearest_atoms": ["Te -0.99 -1.59 0.99", "Te 0.99 -1.59 -0.99", "Te -1.43 1.45 -1.43", "Te 1.44 1.45 1.44"], "next_state_found": {"method": "HSE06", "higher_by_eV": {"HSE06": 0.07}, "net_spin_μB": 2, "structure": "A 4-fold site of Zn is empty. Its largest moments, in μB, are 0.32 on Te, 0.32 on Te and 0.32 on Te."}}, {"method": "HSE06", "charge": -1, "stable_for_fermi_levels_eV": [0.29, 0.46], "net_spin_μB": 1, "structure": "A 4-fold site of Zn is empty. Its largest moments, in μB, are 0.42 on Te.", "energy_eV": {"HSE06": 3322.392}, "of_which_Kumagai_Oba_correction_eV": 0.154, "nearest_atoms": ["Te -1.44 1.38 -1.38", "Te 1.38 1.39 1.45", "Te 1.38 -1.45 -1.39", "Te -1.48 -1.48 1.48"]}, {"method": "HSE06", "charge": -2, "stable_for_fermi_levels_eV": [0.46, 2.24], "net_spin_μB": 0, "structure": "A 4-fold site of Zn is empty.", "energy_eV": {"HSE06": 3322.852}, "of_which_Kumagai_Oba_correction_eV": 0.496, "nearest_atoms": ["Te -1.41 1.41 -1.41", "Te -1.42 -1.42 1.42", "Te 1.42 1.42 1.42", "Te 1.42 -1.42 -1.42"]}], "search": {"charges_tried": [-4, -3, -2, -1, 0, 1, 2, 3, 4], "r2SCAN_relaxations_in_the_small_cell": 568, "r2SCAN_relaxations_in_the_main_cell": 44, "HSE06_relaxations": 20}, "host_crystal": {"lattice": "relaxed in r²SCAN", "primitive_cell_Å": ["3.0569 -3.0569 0.0000", "-3.0569 0.0000 -3.0569", "3.0569 3.0569 0.0000"], "atoms_Å": ["Zn 0.0000 0.0000 0.0000", "Te 1.5284 -1.5284 -1.5284"], "static_permittivity_in_r2SCAN_xx_yy_zz": [10.5, 10.5, 10.5], "supercells": {"small": {"atoms": 64, "nearest_image_Å": 12.2}, "main": {"atoms": 216, "nearest_image_Å": 18.3, "matrix": [[-3, -6, -3], [-3, 0, 3], [-3, 0, -3]], "k_point": [0.23, -0.23, -0.25]}, "large": {"atoms": 384, "nearest_image_Å": 24.5}}}, "notes_on_the_results": {"notes_with_values_in_HSE06_unless_they_name_another_method": ["v_Zn(0) has another spin within 0.1 eV, so its spin is undecided."]}, "run_times": ["search of many r²SCAN relaxations, four at a time, in the small cell, 9 runs (63 atoms): 1,703 to 4,151 s each on 16 vCPUs (AMD EPYC).", "r²SCAN relaxation, in the main cell, 45 runs: 6 to 36 s each on one H100.", "HSE06 band edges, in the primitive cell (2 atoms): 12 s on 32 vCPUs (AMD EPYC).", "r²SCAN band edges, in the primitive cell, 2 runs (2 atoms): 6 to 27 s each on 32 vCPUs (AMD EPYC).", "HSE06 relaxation, in the main cell, 21 runs: 19 to 4,574 s each on one H100.", "r²SCAN relaxation, in the large cell, 6 runs: 12 to 40 s each on one H100."]}